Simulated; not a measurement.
{"formula": "CaReF6", "space_group": "R-3", "property": "magnetic ground state among collinear orders", "method": {"name": "r²SCAN", "program": "dft", "known_error": "On insulators without a U in our tests, it told rightly whether a magnet has a net moment or is an antiferromagnet in 124 of 135, missed measured ordered moments by 0.4 μB on average, and gave an order to 9 of 22 that really have none. Its competing phases and elements may have used any of our builds. Put on one zero, their energies agreed within 0.13 meV per atom in nine of ten, but about one magnetic run in fifty ended in another state."}, "notes": ["The moments are spins alone, and a site's is that within a sphere whose radius is about 0.4 of its atom's shortest bond. That holds only a third to three quarters of a 4d or 5d ion's spin.", "The values with spin–orbit coupling rest on a further run, with no atom moved and the spins started along c. All the others leave it out.", "With spin–orbit coupling a gap in r²SCAN is usually too narrow, so it needn't be nearer the real one than the gap without.", "The magnetic orders were compared without spin–orbit coupling, which is strong on Re, and can change which is lowest."], "caution": "Some of these results are doubtful; see the notes after them.", "values": {"magnetic_order": "antiferromagnetic", "kind_of_order_is_decided_in_this_method": true, "net_moment_μB_per_formula_unit": 0.0, "site_moments_μB": {"Re": [1.49, -1.49], "F": [0.07, -0.07]}, "with_spin_orbit": {"sizes_of_spin_moments_μB": {"Re": 1.46}}, "without_it_on_the_same_k_points": {"sizes_of_spin_moments_μB": {"Re": 1.49}}, "list_of_orders": [{"order": "the ground state's order (spins opposed in none of the Re–Re pairs at 5.56 Å and all at 5.88 Å)", "energy_meV_per_magnetic_atom": -0.6}, {"order": "spins opposed in 2/3 of the Re–Re pairs at 5.56 Å and 2/3 at 5.88 Å", "energy_meV_per_magnetic_atom": -0.4}, {"order": "spins opposed in 2/3 of the Re–Re pairs at 5.56 Å and 1/3 at 5.88 Å", "energy_meV_per_magnetic_atom": -0.3}, {"order": "parallel spins", "energy_meV_per_magnetic_atom": 0}]}, "structure": {"cell": {"a": 5.561, "c": 14.76}, "sites": [["Ca", "3a", 0, 0, 0], ["Re", "3b", 0, 0, 0.5], ["F", "18f", 0.0258, 0.4083, 0.244]], "relaxed_in": "r²SCAN", "starting_structure": "a calculated one, made by putting other elements into a structure from the Materials Project or the Crystallography Open Database and relaxing it with the learned potential PET-OMat"}, "ground_state": {"method": "r²SCAN", "program": "dft", "energy_above_hull_meV_per_atom": 0}, "notes_on_the_results": {"notes": ["By their coarse meshes of k-points, the list's energies can be several meV off.", "The lowest orders that were compared lie within 1 meV per magnetic atom of each other, so in this method the crystal would order only below about 10 K, if at all, unless other pairs of spins couple more strongly.", "Spins are parallel out to 5.56 Å, and opposed in all of the Re–Re pairs at 5.88 Å and in all at 8.09 Å. The spins form alternating (001) layers, 4.9 Å apart.", "This is the lowest state found from five collinear starts. The list's distances and energies, per Re, are from rougher runs with fewer k-points, on the structure relaxed from parallel spins. With the full k-points, and relaxed only where that promised a gain, this state lies 0.6 meV per Re below parallel spins. Relaxing this order promised next to no gain, so its structure is the one to which the parallel start relaxed. The list leaves out the state without moments, which lies at +2035.", "Without a U, the gap in r²SCAN of a compound with moments on an open d shell can be several times too narrow."]}}